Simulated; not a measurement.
{"formula": "WMoS4", "space_group": "Amm2", "property": "core-level shift in X-ray photoemission", "of": {"line": "W 4f", "reference": "tungsten, in space group 229"}, "method": {"name": "r²SCAN without spin–orbit coupling, with a core electron taken out of one atom in a supercell of 48 atoms, and the valence electrons relaxed (ΔSCF). Our own script subtracts the reference crystal's result", "program": "VASP 6.6.1, with our DFT code and pydefect 0.10.1 for a charged supercell's images", "known_error": "In our tests on 31 lines of mostly covalent crystals with a gap and no oxygen or halogen, it missed the measured shifts by 0.3 eV on average, usually too high, and by about 0.9 in diamond, AlN and ZnS, while in ionic oxides most shifts were about 1 eV too high."}, "notes": ["The hole leaves the supercell charged. The screening part includes a correction of +0.14 eV for its periodic images, with the electrons' permittivity of 5.3 to 13.9 that our DFT code gives in r²SCAN.", "Counted from the valence band's top, as the known error's measurements of such crystals are too, a shift tells as much of that top as of the atom's charge. Counted from the Fermi level, as most spectra are, the line would lie higher by up to that top's real distance from the conduction band. The top is r²SCAN's, whose error differs between kinds of state, so a small shift between two crystals with unlike tops may be the functional's.", "A positive shift is a higher binding energy than the reference's. The initial-state part is from the level's depth in the ground state, and the screening part is positive where the hole is screened less well than in the reference. Satellites, vibrations and surfaces are left out.", "The level's depth is from the crystal's own cell, and the screening part from two runs of the supercell with the same settings, with the hole and without. There the hole's atom is a species of its own, and the others may have softer PAW files.", "The reference was calculated at its measured structure.", "The remaining notes are on the crystal's structure and ground state.", "The gap in r²SCAN+rVV10 is typically 20 to 30% too narrow, by our tests."], "caution": "The crystal's structure or ground state is in some doubt; see the notes after the results.", "values": {"binding_energy_from_the_valence_band_top_eV": 32.23, "binding_energy_shift_eV": 0.83, "initial_state_part_eV": 0.57, "screening_part_eV": 0.27, "counted_from": "the valence band's top", "reference_counted_from": "the Fermi level"}, "structure": {"cell": {"a": 3.179, "b": 12.642, "c": 5.488}, "sites": [["W", "2a", 0, 0, 0], ["Mo", "2b", 0.5, 0, 0.4978], ["S", "4d", 0, 0.1233, 0.3319], ["S", "4e", 0.5, 0.1231, 0.8329]], "relaxed_in": "r²SCAN+rVV10", "starting_structure": "a calculated one from the Open Quantum Materials Database"}, "ground_state": {"method": "r²SCAN+rVV10", "program": "our DFT code", "energy_above_hull_meV_per_atom": 3, "magnetic_order": "none"}, "notes_on_the_results": {"notes": ["The remaining notes are on the crystal's structure and ground state.", "The crystal's relaxation moved far from the starting structure."]}, "run_times": {"this_property": ["Our DFT code, r²SCAN DFPT permittivity and Born charges with their ground state (6 atoms, 320 k-points, further k-points of its own for the field's response): 15 s on 16 vCPUs (AMD EPYC).", "pydefect, image-charge correction: 2 s on 4 vCPUs (AMD EPYC).", "Its runs, timed or not, include those on its reference."]}}